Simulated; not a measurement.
{"formula": "SrIrF5", "space_group": "C2/c", "property": "orbital make-up of the electronic states", "method": {"name": "r²SCAN, with Löwdin's projections of the states", "program": "our DFT code", "known_error": "In our tests on 61 crystals, our DFT code and VASP agreed within 0.05 eV on a centre and 1 point on a share nine times in ten, but another choice of orbitals often changes a share by 10 to 60% of itself, and typically moves a centre by 0.1 eV, or by 0.3 for an early metal's d and 0.7 for a metal's p."}, "notes": ["Our DFT code projects the states on free atoms' orbitals, made orthogonal by Löwdin's method, and our own script averages over energy, so counts and shares are approximate.", "A shell's centre is the mean energy of the middle 80% of its filled states, over all its element's atoms, and its marks are the means around their 10% and 90% points. Its count includes its share of the bonds, so a formally empty shell has one too.", "What a shell has below the lowest energy that is counted, as in the 2s bands of N, O and F, is left out, so its count can be short.", "Energies are from the valence-band top, and states are counted down to −12 eV. A shell may have gaps between its marks, so its centre is a mean and needn't be a level. Weight in a distant band can pull a mark far out, and the centre too.", "The shares of the highest filled and the lowest empty state are means over any states that are degenerate with them. Those within 0.3 eV can differ, since a flatter band nearby can outweigh that state.", "The rest of the states lies in shells that aren't named, such as most elements' outer s, or in no orbital, as between the atoms. Most metals' empty p shells aren't projected on, so their neighbours' counts and shares take in part of that weight.", "The empty d shell of Sr is projected on for the shares, and not for the counts.", "The d shell of Sr is wide enough to take in part of the neighbours' states, so its weight in the filled states can be too high.", "These states are calculated without spin–orbit coupling, which would split Ir 5d.", "The remaining notes are on the crystal's structure and ground state.", "In our tests on compounds of Rh, Ir, Pd, Pt or Au with oxygen or a halogen, the gap in r²SCAN was typically 30 to 50% narrower than HSE06's, which may itself be too wide.", "With spin–orbit coupling a gap in r²SCAN is usually too narrow, so it needn't be nearer the real one than the gap without."], "values": {"filled_shells": {"Ir 5d": {"electrons_per_atom": 6.9, "centre_eV": -2.07, "lower_mark_eV": -7.0, "upper_mark_eV": -0.1}, "F 2p": {"electrons_per_atom": 5.6, "centre_eV": -5.24, "lower_mark_eV": -7.2, "upper_mark_eV": -3.5}}, "shares_within_0.3_eV_of_the_valence_band_top_percent": {"Ir 5d": 75, "F 2p": 23, "Sr 4d": 1, "the rest": 1}, "shares_within_0.3_eV_of_the_conduction_band_bottom_percent": {"Ir 5d": 74, "F 2p": 13, "Sr 4d": 1, "the rest": 12}, "shares_of_the_highest_filled_state_percent": {"Ir 5d": 74, "F 2p": 25, "the rest": 1}, "shares_of_the_lowest_empty_state_percent": {"Ir 5d": 74, "F 2p": 12, "Sr 4d": 2, "the rest": 12}}, "structure": {"cell": {"a": 9.494, "b": 6.921, "c": 7.804, "beta": 114.22}, "sites": [["Sr", "4e", 0, 0.4585, 0.25], ["Ir", "4a", 0, 0, 0], ["F", "4e", 0, 0.0863, 0.25], ["F", "8f", 0.0105, 0.2886, 0.9721], ["F", "8f", 0.229, 0.0237, 0.6176]], "relaxed_in": "r²SCAN", "starting_structure": "a calculated one from the Alexandria database"}, "ground_state": {"method": "r²SCAN", "program": "our DFT code", "energy_above_hull_meV_per_atom": 94, "magnetic_order": "none"}, "run_times": {"this_property": ["Our DFT code, r²SCAN single point with density of states, 2 runs (14 atoms, 100 k-points, 800-point k-mesh for the density of states): 23 to 25 s each on 16 vCPUs (AMD EPYC).", "Of these, the runs added for the analysis of the shells (methods run: r²SCAN) used 6.1 vCPU-minutes.", "Of these, the runs added for the analysis of the band edges (methods run: r²SCAN) used 6.7 vCPU-minutes.", "A calculation may also rest on runs that weren't added for it."]}}